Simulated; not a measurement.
{"material": "monolayer GeSe on TaS₂", "family": "contacts to monolayer semiconductors", "design": {"channel": "GeSe", "contact": "TaS2", "face": null}, "system": "monolayer GeSe on TaS₂", "channel": "GeSe", "contact": "TaS₂", "contact_structure": "2H", "contact_face": "(0001)", "method": "One unstrained sheet on a slab of the contact, relaxed in r²SCAN+rVV10 by our DFT code, with 0.1 eV of Gaussian smearing, from a structure that the learned potential PET-MAD had chosen and relaxed. The free sheet's HSE06 band edges, with spin–orbit shifts from r²SCAN in VASP, are placed by the electrostatic potential at the sheet's innermost atoms. The values are the cells' weighted mean.", "check_against_measurements": {"summary": "Against published spectra of 18 monolayers on clean conductors (such as those of Bruix et al.), hole barriers were 0.20 eV off (root mean square, and 0.64 at worst), and the change from one channel to another 0.13 eV off, while three monolayer transistors' electron barriers (Xing et al. and Liu et al.) were 0.16 to 0.63 eV under the calculated ones. The change from one contact to another is much less sure: in those spectra it was 0.23 eV off, no better than predicting no change (0.20), and in devices, mostly of thicker flakes that were calculated as one sheet, it was 0.34 eV off against 0.42, a gain that rests on one laboratory's series, with only 5 of 14 large calculated changes measured at half their size or more. One more measured contact gave no result, as its relaxation didn't settle. A later comparison, with one spectrum each of MoSSe, WSSe, PtTe₂, phosphorene, arsenene and PbI₂ (such as that of Sakano et al.), was worse: their hole barriers were 0.38 eV off (0.73 for phosphorene), and a change of channel 0.41 eV, against 0.73 for predicting none. Beyond those, only the dichalcogenides of Mo and W, PtSe₂, InSe and GaSe were compared. The other properties, the metallic compounds and most of the other contacts weren't.", "properties": {"electron barrier": {"bar": "missed, with an error of 0.23 eV in a change of contact in spectra, against 0.20 for predicting no change, though it met the bar in devices and, over all the spectra, for a change of channel", "least_change_taken_as_resolved": "0.45 eV"}, "hole barrier": {"bar": "missed, with an error of 0.23 eV in a change of contact in spectra, against 0.20 for predicting no change, though it met the bar in devices and, over all the spectra, for a change of channel", "least_change_taken_as_resolved": "0.45 eV"}}, "failed": {"a barrier's change between two contacts, against spectra": "an error in a change of 0.23 eV, against a bar of 0.40 and 0.20 for predicting no change, though it beat that against devices"}}, "limits": "This is an ideal, clean and static contact to an undoped sheet, unlike a metal that is evaporated straight onto one. The free sheet's edges are moved rigidly, which leaves out the contact's screening of the gap and the mixing of their states. Barriers read from transistors can be far lower. Only pure Fe, Co and Ni have spin, and no charge density wave is looked for, though a contact's free top layer can relax into one. The sheet can shift one thin slab's work function by up to about 0.3 eV.", "definitions": "The electron barrier is the sheet's conduction edge less the Fermi level, and the hole barrier the Fermi level less its valence edge. The spacing is between the two facing planes of atoms. The work of separation parts the two without letting either relax.", "free_sheet": {"structure": "puckered", "lattice_A": [3.768, 4.628], "ionisation_energy_eV": 5.114, "electron_affinity_eV": 3.244}, "values": {"electron_barrier_eV": 1.847, "hole_barrier_eV": 0.023, "work_function_of_slab_underside_eV": 6.071, "vacuum_level_change_on_adding_sheet_eV": -0.875, "rigid_work_of_separation_J_per_m2": 0.41, "spacing_between_outer_planes_A": 3.094}, "cells": [{"contact_thickness": "2 layers", "contact_strains": [0.0386, -0.0424], "area_A2": 104.64, "weight": 1, "values": {"electron_barrier_eV": 1.847, "hole_barrier_eV": 0.023, "work_function_of_slab_underside_eV": 6.071, "vacuum_level_change_on_adding_sheet_eV": -0.875, "rigid_work_of_separation_J_per_m2": 0.41, "spacing_between_outer_planes_A": 3.094}, "largest_force_eV_per_A": 0.038, "structure_from_learned_potential": {"cell_A": [[7.537, 4.628, 0.0], [-7.537, 9.256, 0.0], [0.0, 0.0, 29.12]], "symbols": ["Ge", "Ge", "Se", "Se", "Ge", "Ge", "Se", "Se", "Ge", "Ge", "Se", "Se", "Ge", "Ge", "Se", "Se", "Ge", "Ge", "Se", "Se", "Ge", "Ge", "Se", "Se", "S", "S", "S", "S", "S", "S", "S", "S", "S", "S", "S", "Ta", "Ta", "Ta", "Ta", "Ta", "Ta", "Ta", "Ta", "Ta", "Ta", "Ta", "S", "S", "S", "S", "S", "S", "S", "S", "S", "S", "S", "S", "S", "S", "S", "S", "S", "S", "S", "S", "S", "S", "Ta", "Ta", "Ta", "Ta", "Ta", "Ta", "Ta", "Ta", "Ta", "Ta", "Ta", "S", "S", "S", "S", "S", "S", "S", "S", "S", "S", "S"], "positions_A": [[-4.547, 14.545, 19.468], [-2.667, 16.833, 22.12], [-4.553, 15.104, 21.964], [-2.671, 17.34, 19.649], [-4.554, 19.041, 19.364], [-2.683, 21.442, 22.075], [-4.558, 19.724, 21.838], [-2.672, 22.007, 19.619], [-0.767, 9.808, 19.354], [1.108, 12.193, 22.052], [-0.774, 10.488, 21.834], [1.104, 12.806, 19.608], [-0.764, 14.555, 19.448], [1.118, 16.848, 22.096], [-0.768, 15.124, 21.947], [1.103, 17.412, 19.637], [-0.795, 19.106, 19.432], [1.087, 21.448, 22.108], [-0.797, 19.723, 21.914], [1.091, 21.952, 19.637], [3.007, 14.508, 19.398], [4.892, 16.84, 22.063], [3.002, 15.133, 21.889], [4.876, 17.451, 19.617], [4.098, 4.964, 16.399], [2.043, 2.434, 16.391], [-0.022, -0.082, 16.398], [2.736, 7.912, 16.414], [0.679, 5.381, 16.409], [-1.373, 2.86, 16.398], [1.349, 10.846, 16.418], [-0.703, 8.332, 16.414], [-2.751, 5.8, 16.419], [-2.078, 11.266, 16.402], [-4.135, 8.752, 16.405], [2.495, 6.059, 14.85], [0.442, 3.527, 14.842], [5.919, 5.637, 14.84], [1.124, 8.996, 14.858], [-0.931, 6.473, 14.861], [-2.984, 3.95, 14.852], [-0.252, 11.932, 14.855], [-2.304, 9.415, 14.849], [-4.362, 6.885, 14.864], [3.862, 3.101, 14.843], [-5.731, 9.838, 14.84], [4.09, 4.963, 13.296], [2.038, 2.435, 13.284], [-0.021, -0.095, 13.297], [2.725, 7.911, 13.3], [0.669, 5.389, 13.301], [-1.387, 2.862, 13.288], [1.354, 10.847, 13.305], [-0.7, 8.324, 13.305], [-2.756, 5.806, 13.307], [-2.072, 11.266, 13.292], [-4.129, 8.737, 13.302], [2.284, 4.347, 10.116], [0.228, 1.823, 10.116], [5.71, 3.927, 10.116], [0.914, 7.292, 10.116], [-1.142, 4.768, 10.116], [4.339, 6.872, 10.116], [-0.457, 10.237, 10.116], [-2.512, 7.713, 10.116], [2.969, 9.817, 10.116], [-3.882, 10.658, 10.116], [-5.938, 8.134, 10.116], [2.512, 6.17, 8.562], [0.457, 3.646, 8.562], [5.938, 5.75, 8.562], [1.142, 9.116, 8.562], [-0.914, 6.591, 8.562], [-2.969, 4.067, 8.562], [-0.228, 12.06, 8.562], [-2.284, 9.536, 8.562], [-4.339, 7.012, 8.562], [3.882, 3.226, 8.562], [-5.71, 9.957, 8.562], [2.284, 4.347, 7.0], [0.228, 1.823, 7.0], [5.71, 3.927, 7.0], [0.914, 7.292, 7.0], [-1.142, 4.768, 7.0], [4.339, 6.872, 7.0], [-0.457, 10.237, 7.0], [-2.512, 7.713, 7.0], [2.969, 9.817, 7.0], [-3.882, 10.658, 7.0], [-5.938, 8.134, 7.0]]}, "structure_after_dft": {"cell_A": [[7.537, 4.628, 0.0], [-7.537, 9.256, 0.0], [0.0, 0.0, 29.12]], "symbols": ["Ge", "Ge", "Se", "Se", "Ge", "Ge", "Se", "Se", "Ge", "Ge", "Se", "Se", "Ge", "Ge", "Se", "Se", "Ge", "Ge", "Se", "Se", "Ge", "Ge", "Se", "Se", "S", "S", "S", "S", "S", "S", "S", "S", "S", "S", "S", "Ta", "Ta", "Ta", "Ta", "Ta", "Ta", "Ta", "Ta", "Ta", "Ta", "Ta", "S", "S", "S", "S", "S", "S", "S", "S", "S", "S", "S", "S", "S", "S", "S", "S", "S", "S", "S", "S", "S", "S", "Ta", "Ta", "Ta", "Ta", "Ta", "Ta", "Ta", "Ta", "Ta", "Ta", "Ta", "S", "S", "S", "S", "S", "S", "S", "S", "S", "S", "S"], "positions_A": [[-4.578, 14.54, 19.389], [-2.693, 16.831, 22.004], [-4.581, 15.097, 21.898], [-2.699, 17.364, 19.536], [-4.571, 19.088, 19.33], [-2.688, 21.474, 21.963], [-4.574, 19.754, 21.815], [-2.671, 22.02, 19.497], [-0.772, 9.846, 19.305], [1.096, 12.235, 21.946], [-0.789, 10.515, 21.794], [1.102, 12.814, 19.491], [-0.78, 14.558, 19.373], [1.092, 16.852, 21.982], [-0.796, 15.116, 21.884], [1.07, 17.408, 19.522], [-0.821, 19.123, 19.371], [1.071, 21.456, 21.995], [-0.819, 19.732, 21.868], [1.082, 21.981, 19.524], [3.008, 14.526, 19.33], [4.871, 16.866, 21.955], [2.984, 15.139, 21.832], [4.856, 17.447, 19.503], [4.095, 4.902, 16.31], [2.037, 2.385, 16.331], [-0.039, -0.144, 16.312], [2.736, 7.861, 16.356], [0.687, 5.324, 16.331], [-1.378, 2.811, 16.345], [1.345, 10.795, 16.355], [-0.704, 8.28, 16.346], [-2.747, 5.747, 16.353], [-2.084, 11.214, 16.339], [-4.15, 8.695, 16.327], [2.504, 6.039, 14.77], [0.425, 3.455, 14.771], [5.917, 5.616, 14.759], [1.127, 8.939, 14.788], [-0.92, 6.425, 14.788], [-2.993, 3.884, 14.783], [-0.248, 11.858, 14.78], [-2.313, 9.365, 14.778], [-4.352, 6.814, 14.792], [3.855, 3.028, 14.767], [-5.744, 9.801, 14.764], [4.087, 4.897, 13.232], [2.032, 2.388, 13.211], [-0.033, -0.159, 13.232], [2.729, 7.869, 13.219], [0.675, 5.328, 13.241], [-1.391, 2.822, 13.207], [1.356, 10.796, 13.236], [-0.698, 8.273, 13.24], [-2.748, 5.753, 13.244], [-2.075, 11.212, 13.222], [-4.138, 8.678, 13.242], [2.284, 4.347, 10.255], [0.228, 1.823, 10.255], [5.71, 3.927, 10.255], [0.914, 7.292, 10.255], [-1.142, 4.768, 10.255], [4.339, 6.872, 10.255], [-0.457, 10.237, 10.255], [-2.512, 7.713, 10.255], [2.969, 9.817, 10.255], [-3.882, 10.658, 10.255], [-5.938, 8.134, 10.255], [2.512, 6.17, 8.702], [0.457, 3.646, 8.702], [5.938, 5.75, 8.702], [1.142, 9.116, 8.702], [-0.914, 6.591, 8.702], [-2.969, 4.067, 8.702], [-0.228, 12.06, 8.702], [-2.284, 9.536, 8.702], [-4.339, 7.012, 8.702], [3.882, 3.226, 8.702], [-5.71, 9.957, 8.702], [2.284, 4.347, 7.141], [0.228, 1.823, 7.141], [5.71, 3.927, 7.141], [0.914, 7.292, 7.141], [-1.142, 4.768, 7.141], [4.339, 6.872, 7.141], [-0.457, 10.237, 7.141], [-2.512, 7.713, 7.141], [2.969, 9.817, 7.141], [-3.882, 10.658, 7.141], [-5.938, 8.134, 7.141]]}}], "notes_on_the_results": {"notes": ["in the slab's own method the sheet's valence edge lies at +0.10 eV from the Fermi level, so with 0.1 eV of smearing holes enter that band and hold the Fermi level there; the hole barrier uses HSE06's edge with its spin–orbit shift, which lies at −0.13 eV from that one"]}, "run_times": ["starting structure from the learned potential PET-MAD (90 atoms): 35 s on 16 vCPUs (Intel Xeon).", "r²SCAN+rVV10 relaxation in our DFT code (90 atoms): 667 s on 16 vCPUs (AMD EPYC).", "r²SCAN+rVV10 single point in our DFT code (90 atoms): 105 s on 60 vCPUs (AMD EPYC).", "r²SCAN+rVV10 single points on the whole and its two parts in our DFT code (90 atoms): 184 s on 16 vCPUs (AMD EPYC)."]}